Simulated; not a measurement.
{"formula": "BaMg2S3", "space_group": "Immm", "property": "phonon spectrum", "method": {"name": "harmonic phonons by finite displacements in r²SCAN", "program": "The DFT code for the forces and phonopy 4.13 for the interpolation, with our own scripts for the force constants and sums", "known_error": "In our tests of r²SCAN on insulators without moments, the highest optical frequency at Γ, without any longitudinal shift, was typically 1.3% from the measured one (91 crystals) and the entropy at 298 K 1.2% (62), with nine in ten within about 6 and 4%, but one soft polar mode was 30% too low."}, "notes": ["The force constants are from frozen waves at 12 distinct wavevectors, on a superlattice that is at least 13 Å across.", "The LO–TO splitting is from Born charges and ε∞ found by perturbation theory with r²SCAN.", "The optical frequencies at Γ are without the shift of the longitudinal modes.", "The sums over the modes are given whether or not the crystal survives to each temperature, and leave out anharmonicity and thermal expansion.", "An instability between the calculated wavevectors could be missed, as could a weak one to a uniform strain.", "The Debye temperature is that of a Debye spectrum with the same mean frequency, and can lie far from the usual one, which rests on the sound waves.", "The dispersion's lines are in the reciprocal axes of the conventional cell, and run from Γ up to the wave that doubles the primitive cell. A point with * is interpolated, which is least sure for the lowest branches, and can make a real mode imaginary. At ζ = 0 the longitudinal modes have their shift for that direction.", "Wavevectors q are in the reciprocal axes of the conventional cell.", "The remaining notes are on the crystal's structure and ground state.", "The gap in r²SCAN is typically 20 to 30% too narrow, by our tests."], "structure": {"cell": {"a": 4.102, "b": 5.214, "c": 12.988}, "sites": [["Ba", "2a", 0, 0, 0], ["Mg", "4i", 0, 0, 0.3098], ["S", "2c", 0.5, 0.5, 0], ["S", "4j", 0.5, 0, 0.1996]], "relaxed_in": "r²SCAN", "starting_structure": "a calculated one from the Alexandria database"}, "values": {"has_imaginary_modes": false, "highest_frequency_cm-1": 418, "optical_frequencies_at_gamma_cm-1": [75, 85, 102, 112, 165, 166, 172, 215, 229, 273, 291, 299, 303, 310, 342], "highest_longitudinal_frequency_at_gamma_cm-1": 418, "frequencies_at_zone_boundary_cm-1": {"q = (0, 0, 1)": [45, 51, 70, 80, 96, 102, 154, 163, 168, 172, 178, 225, 233, 295, 300, 301, 372, 391], "q = (1/2, 1/2, 0)": [55, 71, 96, 124, 155, 165, 172, 176, 189, 191, 229, 231, 255, 303, 313, 321, 327, 340], "q = (1/2, 0, 1/2)": [58, 69, 108, 111, 137, 152, 152, 166, 177, 202, 240, 263, 266, 270, 289, 305, 326, 345], "q = (0, 1/2, 1/2)": [59, 70, 88, 105, 116, 141, 144, 161, 181, 205, 215, 267, 283, 296, 296, 297, 340, 370]}, "dispersion_cm-1": {"(ζ, 0, 0)": {"ζ = 0": [0, 0, 0, 77, 85, 112, 133, 165, 166, 172, 215, 229, 273, 299, 303, 310, 342, 374], "ζ = 1/4*": [49, 54, 88, 100, 105, 121, 155, 160, 174, 198, 217, 243, 268, 290, 295, 300, 342, 361], "ζ = 1/2": [58, 69, 108, 112, 137, 144, 152, 176, 177, 198, 245, 263, 266, 268, 286, 304, 327, 345], "ζ = 3/4*": [54, 58, 83, 122, 128, 136, 154, 161, 171, 178, 211, 230, 237, 289, 308, 314, 334, 373], "ζ = 1": [45, 51, 70, 80, 96, 102, 154, 163, 168, 172, 178, 225, 233, 295, 300, 301, 372, 391]}, "(0, ζ, 0)": {"ζ = 0": [0, 0, 0, 75, 94, 102, 112, 166, 172, 193, 215, 273, 291, 299, 303, 310, 342, 350], "ζ = 1/4*": [45, 50, 70, 94, 110, 113, 130, 163, 165, 213, 230, 254, 292, 294, 300, 319, 340, 347], "ζ = 1/2": [59, 68, 86, 105, 132, 138, 142, 143, 186, 204, 229, 263, 278, 294, 296, 297, 346, 366], "ζ = 3/4*": [55, 67, 69, 100, 100, 132, 134, 160, 168, 199, 206, 222, 273, 286, 296, 298, 363, 387], "ζ = 1": [45, 51, 70, 80, 96, 102, 154, 163, 168, 172, 178, 225, 233, 295, 300, 301, 372, 391]}, "(0, 0, ζ)": {"ζ = 0": [0, 0, 0, 75, 85, 102, 139, 165, 166, 172, 215, 229, 284, 291, 299, 303, 310, 418], "ζ = 1/4*": [16, 21, 37, 74, 87, 101, 137, 164, 165, 172, 214, 229, 271, 291, 299, 303, 323, 416], "ζ = 1/2": [31, 38, 66, 73, 91, 99, 135, 161, 164, 172, 210, 227, 251, 293, 300, 302, 342, 409], "ζ = 3/4*": [41, 48, 71, 79, 97, 98, 148, 156, 163, 172, 197, 226, 237, 294, 300, 301, 361, 399], "ζ = 1": [45, 51, 70, 80, 96, 102, 154, 163, 168, 172, 178, 225, 233, 295, 300, 301, 372, 391]}}, "density_of_states": {"bin_width_cm-1": 25, "percent_of_modes": [0, 1, 11, 5, 9, 7, 11, 10, 7, 6, 6, 7, 9, 7, 3, 1, 0]}, "mean_frequency_cm-1": 200, "mean_frequency_by_element_cm-1": {"Ba": 76, "Mg": 243, "S": 213}, "debye_temperature_of_the_mean_frequency_K": 384, "widest_gap_cm-1": 0, "zero_point_energy_meV_per_atom": 37.2, "vibrational_free_energy_meV_per_atom": {"50 K": 37, "100 K": 34, "200 K": 17, "298 K": -10, "600 K": -133, "1000 K": -356}, "vibrational_entropy_J_per_K_mol_atoms": {"50 K": 3.0, "100 K": 9.6, "200 K": 21.6, "298 K": 30.3, "600 K": 46.9, "1000 K": 59.5}, "isochoric_heat_capacity_J_per_K_mol_atoms": {"50 K": 5.9, "100 K": 13.6, "200 K": 20.6, "298 K": 22.8, "600 K": 24.4, "1000 K": 24.7}, "isochoric_specific_heat_at_298_K_J_per_g_K": 0.485, "mean_on_site_force_constant_N_per_m": {"Ba": 55, "Mg": 94, "S": 97}, "rms_displacement_along_one_axis_at_298_K_Å": {"Ba": 0.11, "Mg": 0.098, "S": 0.097}, "rms_displacement_along_one_axis_at_0_K_Å": {"Ba": 0.042, "Mg": 0.058, "S": 0.054}, "rms_displacement_by_axis_at_298_K_Å": {"Ba": {"a": 0.1, "b": 0.12, "c": 0.108}, "Mg": {"a": 0.101, "b": 0.101, "c": 0.091}, "S": {"a": 0.105, "b": 0.092, "c": 0.094}}}, "ground_state": {"method": "r²SCAN", "program": "dft", "energy_above_hull_meV_per_atom": 23, "magnetic_order": "none"}, "notes_on_the_results": {"notes": ["The zone's boundary is listed only where a wave doubles the cell. The softest mode there has 78% of its kinetic energy on Ba and 21% on S, and moves the atoms mostly along a.", "The spectrum has no gap wider than 6 cm⁻¹."]}, "run_times": {"this_property": ["r²SCAN single point, 9 runs (6 atoms, 256 k-points): 11 to 32 s each on 4 vCPUs (AMD EPYC), summing to 3.8 min.", "r²SCAN single point, 54 runs: from 9 s (12 atoms, 128 k-points) to 53 s (24 atoms, 64 k-points) on 16 vCPUs, summing to 19 min.", "r²SCAN DFPT permittivity and Born charges with their ground state (6 atoms, 135 k-points, further k-points of its own for the field's response): 10 s on 16 vCPUs (AMD EPYC).", "phonopy, phonon spectrum and thermal properties from given force constants (6 atoms): 3 s on 4 vCPUs (AMD EPYC).", "phonopy, phonon density of states from given force constants (6 atoms): 2 s on 4 vCPUs (AMD EPYC).", "phonopy, phonon dispersion from given force constants (6 atoms): 2 s on 4 vCPUs (AMD EPYC).", "Together these used 5.4 vCPU-hours."]}}